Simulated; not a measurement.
{"formula": "Mg30NiMnO32", "space_group": "P4/mmm", "property": "orbital make-up of the electronic states", "method": {"name": "r²SCAN+U (U = 2.4 eV on Ni and 1.7 eV on Mn), with Löwdin's projections of the states", "program": "our DFT code", "known_error": "In our tests on eleven compounds of Cr to Ni, VASP's U, which acts on other orbitals than our DFT code's, gave the d states 1 to 9 points more of the valence edge, in one made the lowest empty state another band's, and moved the d states' centre up by up to 0.4 eV and the anion's p down by up to 0.6 in the five where those were compared, while another choice of orbitals often changes a share by 10 to 60% of itself."}, "notes": ["Our DFT code projects the states on free atoms' orbitals, made orthogonal by Löwdin's method, and our own script averages over energy, so counts and shares are approximate.", "A shell's centre is the mean energy of the middle 80% of its filled states, over all its element's atoms, and its marks are the means around their 10% and 90% points. Its count includes its share of the bonds, so a formally empty shell has one too.", "What a shell has below the lowest energy that is counted, as in the 2s bands of N, O and F, is left out, so its count can be short.", "Energies are from the valence-band top, and states are counted down to −12 eV. A shell may have gaps between its marks, so its centre is a mean and needn't be a level. Weight in a distant band can pull a mark far out, and the centre too.", "The U lowers the filled states of the shell that it acts on and raises the empty ones, so these figures depend on its size.", "The shares of the highest filled and the lowest empty state are means over any states that are degenerate with them. Those within 0.3 eV can differ, since a flatter band nearby can outweigh that state.", "The rest of the states lies in shells that aren't named, such as most elements' outer s, or in no orbital, as between the atoms. Most metals' empty p shells aren't projected on, so their neighbours' counts and shares take in part of that weight.", "The remaining notes are on the crystal's structure and ground state.", "In our tests on oxides, the gap in r²SCAN with a U missed measured ones by 0.5 eV on average, and was about as often too wide as too narrow.", "r²SCAN+U can choose the wrong magnetic order, or give one to a crystal that really has none."], "caution": "The crystal's structure or ground state is in some doubt; see the notes after the results.", "structure": {"cell": {"a": 8.424, "c": 8.425}, "sites": [["Mg", "1a", 0, 0, 0], ["Mg", "1b", 0, 0, 0.5], ["Mg", "2e", 0, 0.5, 0.5], ["Mg", "2f", 0, 0.5, 0], ["Mg", "4j", 0.2506, 0.2506, 0], ["Mg", "4k", 0.2491, 0.2491, 0.5], ["Mg", "8s", 0.25, 0, 0.2498], ["Mg", "8t", 0.2496, 0.5, 0.2485], ["Ni", "1c", 0.5, 0.5, 0], ["Mn", "1d", 0.5, 0.5, 0.5], ["O", "2g", 0, 0, 0.2498], ["O", "2h", 0.5, 0.5, 0.2454], ["O", "4i", 0, 0.5, 0.2491], ["O", "4l", 0.2499, 0, 0], ["O", "4m", 0.2492, 0, 0.5], ["O", "4n", 0.2479, 0.5, 0], ["O", "4o", 0.2438, 0.5, 0.5], ["O", "8r", 0.2504, 0.2504, 0.25]], "relaxed_in": "r²SCAN+U (U = 2.4 eV on Ni and 1.7 eV on Mn)", "starting_structure": "a calculated one from the Materials Project"}, "values": {"filled_shells": {"Ni 3d": {"electrons_per_atom": 8.2, "centre_eV": -3.69, "lower_mark_eV": -6.2, "upper_mark_eV": -1.8}, "Mn 3d": {"electrons_per_atom": 5.2, "centre_eV": -2.52, "lower_mark_eV": -5.4, "upper_mark_eV": -0.1}, "O 2p": {"electrons_per_atom": 5.5, "centre_eV": -3.72, "lower_mark_eV": -5.7, "upper_mark_eV": -2.4}}, "shares_within_0.3_eV_of_the_valence_band_top_percent": {"Mn 3d": 54, "O 2p": 40, "Ni 3d": 1, "the rest": 4}, "shares_within_0.3_eV_of_the_conduction_band_bottom_percent": {"Ni 3d": 82, "O 2p": 13, "Mn 3d": 1, "the rest": 4}, "shares_of_the_highest_filled_state_percent": {"Mn 3d": 54, "O 2p": 43, "the rest": 4}, "shares_of_the_lowest_empty_state_percent": {"Ni 3d": 84, "O 2p": 11, "the rest": 5}, "other_spins_edge_below_the_valence_band_top_eV": 1.37, "other_spins_edge_above_the_conduction_band_bottom_eV": 0.68, "top_and_bottom_have_opposite_spins": false}, "ground_state": {"method": "r²SCAN+U", "program": "our DFT code", "energy_above_hull_meV_per_atom": 4, "magnetic_order": "ferrimagnetic", "kind_of_order_is_decided_in_this_method": false}, "notes_on_the_results": {"notes": ["The remaining notes are on the crystal's structure and ground state.", "The lowest calculated mixture of competing phases rests on the fitted energy of Ni, with which that metal's compounds are usually off by 0.1 eV for each of its atoms, and seldom by over 0.3. Alloys and other metal-rich compounds of Ni are left out in r²SCAN+U, and one of them might lower the mixture.", "The magnetic order is undecided, since the lowest states are too close to rank with confidence."]}, "run_times": {"this_property": ["Our DFT code, r²SCAN+U single point with density of states (64 atoms, 3×3×3 k-mesh, 7×7×7 k-mesh for the density of states, spin-polarised): 3.3 min on 16 vCPUs (Intel Xeon)."]}}